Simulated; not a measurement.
{"series": "A metal's adatom takes a ligand from the terrace and desorbs (the metal and its face: W on W(110); the element that it takes: Cl; the atoms of that element that it already has: 3; its other ligands, which are O atoms: 0)", "what_changes": "the atoms of that element on the cell's terrace", "about": "These values are gathered from the members' own records, and the series may have further members that aren't given here. A pair of members is compared in the methods that have both. The methods disagree on it if two put it in opposite orders, each by more than any stated margin, and it's otherwise too close to tell if one is within that margin. Signs are counted likewise. A percentage is null where the mean size is within the margin. Agreement between methods doesn't show that they're right.", "quantities": [{"quantity": "the barrier to the ligand's uptake, from the lowest earlier minimum, in eV", "methods_and_checks": ["Plane-wave PAW DFT on slabs in the DFT code, with no zero-point terms. A learned potential proposed the structures, r²SCAN+rVV10 converged them, and any other method is a single point on those. This sort of step hasn't been checked against measurements. In a related check of 14 measured bonds of H, O, Cl and I atoms to metals, r²SCAN+rVV10 overbound by a mean 12% (28% in the four with a halogen), where RPBE erred by 5%. RPBE has no dispersion term, so can put a state that dispersion binds, as it does a large adsorbed molecule, far too high. The methods' agreement is therefore also counted without it. Each member's path starts from just one arrangement. So a difference of several tenths of an eV, or as much as a barrier itself, may only reflect the side from which the ligand comes, or a missed path."], "members": [{"member": "1", "note": "No path was found."}, {"member": "4", "note": "Its own record lists a doubt. It counts from a form of the surface 0.12 eV below the prepared one. The barrier counts from before a move of 1.5 Å to the path's start, whose own saddle wasn't located. ", "r²SCAN+rVV10": 0.79, "rev-vdW-DF2": 0.62, "RPBE": 0.66}, {"member": "6", "note": "Its own record lists a doubt. Its path ends 0.36 eV above the lowest adsorbed product found.", "r²SCAN+rVV10": 0.49, "rev-vdW-DF2": 0.52, "RPBE": 0.56}], "agreement": {"margin": 0.03, "all methods but RPBE": {"on_each_member's_sign": {"agree": 2, "disagree": 0}, "on_each_pair's_order": {"agree": 1, "disagree": 0}}, "all methods": {"on_each_member's_sign": {"agree": 2, "disagree": 0}, "on_each_pair's_order": {"agree": 1, "disagree": 0}}, "rev-vdW-DF2 against r²SCAN+rVV10": {"on_each_member's_sign": {"agree": 2, "disagree": 0}, "on_each_pair's_order": {"agree": 1, "disagree": 0}, "mean_difference": -0.07, "mean_absolute_difference_as_percent_of_the_mean_size": 15.6, "mean_absolute_difference_in_changes_between_members_as_percent_of_their_mean_size": 66.7}, "RPBE against r²SCAN+rVV10": {"on_each_member's_sign": {"agree": 2, "disagree": 0}, "on_each_pair's_order": {"agree": 1, "disagree": 0}, "mean_difference": -0.03, "mean_absolute_difference_as_percent_of_the_mean_size": 15.6, "mean_absolute_difference_in_changes_between_members_as_percent_of_their_mean_size": 66.7}}}, {"quantity": "the reaction energy of the ligand's uptake, to the lowest adsorbed product found, in eV", "methods_and_checks": ["Plane-wave PAW DFT on slabs in the DFT code, with no zero-point terms. A learned potential proposed the structures, r²SCAN+rVV10 converged them, and any other method is a single point on those. This sort of step hasn't been checked against measurements. In a related check of 14 measured bonds of H, O, Cl and I atoms to metals, r²SCAN+rVV10 overbound by a mean 12% (28% in the four with a halogen), where RPBE erred by 5%. RPBE has no dispersion term, so can put a state that dispersion binds, as it does a large adsorbed molecule, far too high. The methods' agreement is therefore also counted without it."], "members": [{"member": "1", "note": "Its own record lists a doubt.", "r²SCAN+rVV10": 0.59, "rev-vdW-DF2": 0.55, "RPBE": 0.81}, {"member": "4", "note": "Its own record lists a doubt. It counts from a form of the surface 0.12 eV below the prepared one.", "r²SCAN+rVV10": 0.65, "rev-vdW-DF2": 0.5, "RPBE": 0.49}, {"member": "6", "note": "Its own record lists a doubt.", "r²SCAN+rVV10": -0.11, "rev-vdW-DF2": -0.07, "RPBE": -0.01}], "agreement": {"margin": 0.03, "all methods but RPBE": {"on_each_member's_sign": {"agree": 3, "disagree": 0}, "on_each_pair's_order": {"agree": 2, "disagree": 1}}, "all methods": {"on_each_member's_sign": {"agree": 2, "disagree": 0, "too_close_to_tell": 1}, "on_each_pair's_order": {"agree": 2, "disagree": 1}}, "rev-vdW-DF2 against r²SCAN+rVV10": {"on_each_member's_sign": {"agree": 3, "disagree": 0}, "on_each_pair's_order": {"agree": 2, "disagree": 1}, "mean_difference": -0.05, "mean_absolute_difference_as_percent_of_the_mean_size": 17.0, "mean_absolute_difference_in_changes_between_members_as_percent_of_their_mean_size": 25.0}, "RPBE against r²SCAN+rVV10": {"on_each_member's_sign": {"agree": 2, "disagree": 0, "too_close_to_tell": 1}, "on_each_pair's_order": {"agree": 2, "disagree": 1}, "mean_difference": 0.0533, "mean_absolute_difference_as_percent_of_the_mean_size": 35.6, "mean_absolute_difference_in_changes_between_members_as_percent_of_their_mean_size": 50.0}}}, {"quantity": "the desorption energy of the lowest adsorbed product found, in eV", "methods_and_checks": ["Plane-wave PAW DFT on slabs in the DFT code, with no zero-point terms. A learned potential proposed the structures, r²SCAN+rVV10 converged them, and any other method is a single point on those. This sort of step hasn't been checked against measurements. In a related check of 14 measured bonds of H, O, Cl and I atoms to metals, r²SCAN+rVV10 overbound by a mean 12% (28% in the four with a halogen), where RPBE erred by 5%. RPBE has no dispersion term, so can put a state that dispersion binds, as it does a large adsorbed molecule, far too high. The methods' agreement is therefore also counted without it."], "members": [{"member": "1", "note": "Its own record lists a doubt.", "r²SCAN+rVV10": 5.56, "rev-vdW-DF2": 5.4, "RPBE": 3.29}, {"member": "4", "note": "Its own record lists a doubt.", "r²SCAN+rVV10": 5.54, "rev-vdW-DF2": 5.45, "RPBE": 3.41}, {"member": "6", "note": "Its own record lists a doubt.", "r²SCAN+rVV10": 5.37, "rev-vdW-DF2": 5.23, "RPBE": 2.92}], "agreement": {"margin": 0.03, "all methods but RPBE": {"on_each_member's_sign": {"agree": 3, "disagree": 0}, "on_each_pair's_order": {"agree": 2, "disagree": 0, "too_close_to_tell": 1}}, "all methods": {"on_each_member's_sign": {"agree": 3, "disagree": 0}, "on_each_pair's_order": {"agree": 2, "disagree": 0, "too_close_to_tell": 1}}, "rev-vdW-DF2 against r²SCAN+rVV10": {"on_each_member's_sign": {"agree": 3, "disagree": 0}, "on_each_pair's_order": {"agree": 2, "disagree": 0, "too_close_to_tell": 1}, "mean_difference": -0.13, "mean_absolute_difference_as_percent_of_the_mean_size": 2.4, "mean_absolute_difference_in_changes_between_members_as_percent_of_their_mean_size": 36.8}, "RPBE against r²SCAN+rVV10": {"on_each_member's_sign": {"agree": 3, "disagree": 0}, "on_each_pair's_order": {"agree": 2, "disagree": 0, "too_close_to_tell": 1}, "mean_difference": -2.28, "mean_absolute_difference_as_percent_of_the_mean_size": 41.6, "mean_absolute_difference_in_changes_between_members_as_percent_of_their_mean_size": 168.4}}}, {"quantity": "the reaction energy, to the product in the gas, in eV", "methods_and_checks": ["Plane-wave PAW DFT on slabs in the DFT code, with no zero-point terms. A learned potential proposed the structures, r²SCAN+rVV10 converged them, and any other method is a single point on those. This sort of step hasn't been checked against measurements. In a related check of 14 measured bonds of H, O, Cl and I atoms to metals, r²SCAN+rVV10 overbound by a mean 12% (28% in the four with a halogen), where RPBE erred by 5%. RPBE has no dispersion term, so can put a state that dispersion binds, as it does a large adsorbed molecule, far too high. The methods' agreement is therefore also counted without it."], "members": [{"member": "1", "note": "Its own record lists a doubt.", "r²SCAN+rVV10": 6.16, "rev-vdW-DF2": 5.95, "RPBE": 4.1}, {"member": "4", "note": "Its own record lists a doubt. It counts from a form of the surface 0.12 eV below the prepared one.", "r²SCAN+rVV10": 6.19, "rev-vdW-DF2": 5.95, "RPBE": 3.9}, {"member": "6", "note": "Its own record lists a doubt.", "r²SCAN+rVV10": 5.26, "rev-vdW-DF2": 5.16, "RPBE": 2.9}], "agreement": {"margin": 0.03, "all methods but RPBE": {"on_each_member's_sign": {"agree": 3, "disagree": 0}, "on_each_pair's_order": {"agree": 2, "disagree": 0, "too_close_to_tell": 1}}, "all methods": {"on_each_member's_sign": {"agree": 3, "disagree": 0}, "on_each_pair's_order": {"agree": 2, "disagree": 0, "too_close_to_tell": 1}}, "rev-vdW-DF2 against r²SCAN+rVV10": {"on_each_member's_sign": {"agree": 3, "disagree": 0}, "on_each_pair's_order": {"agree": 2, "disagree": 0, "too_close_to_tell": 1}, "mean_difference": -0.183, "mean_absolute_difference_as_percent_of_the_mean_size": 3.1, "mean_absolute_difference_in_changes_between_members_as_percent_of_their_mean_size": 15.1}, "RPBE against r²SCAN+rVV10": {"on_each_member's_sign": {"agree": 3, "disagree": 0}, "on_each_pair's_order": {"agree": 2, "disagree": 0, "too_close_to_tell": 1}, "mean_difference": -2.24, "mean_absolute_difference_as_percent_of_the_mean_size": 38.1, "mean_absolute_difference_in_changes_between_members_as_percent_of_their_mean_size": 32.3}}}]}